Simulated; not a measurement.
{"formula": "Sr2BiGeS5", "space_group": "Cmc2_1", "property": "Bader charges", "method": {"name": "r²SCAN+rVV10, with Bader's analysis of the density", "program": "our DFT code", "known_error": "In our tests on over 100 crystals, our DFT code's and VASP's mean charges of an element differed by 0.01 e in the median, and by about 0.3 e at most, in perchlorates, where our DFT code's match a calculation with all the electrons."}, "notes": ["Sites are numbered by element in the order of the structure's list, and are given only where an element's atoms differ by 0.05 e or more.", "A Bader charge is not an oxidation state: in a salt it's usually smaller, and in an alloy it also counts how the atoms share the space.", "Our own script averages the atoms' charges, and gives any maximum of the density on a bond between two like atoms of a non-metal or metalloid to those atoms.", "Electrons between the atoms, as in an electride, count as an atom's unless the density has a maximum there.", "The values leave out spin–orbit coupling."], "structure": {"cell": {"a": 4.246, "b": 17.356, "c": 12.026}, "sites": [["Sr", "4a", 0, 0.1122, 0], ["Sr", "4a", 0, 0.1239, 0.3543], ["Bi", "4a", 0, 0.2048, 0.6512], ["Ge", "4a", 0, 0.453, 0.2536], ["S", "4a", 0, 0.0264, 0.6794], ["S", "4a", 0, 0.2884, 0.0002], ["S", "4a", 0, 0.3249, 0.3156], ["S", "4a", 0, 0.3527, 0.6762], ["S", "4a", 0, 0.4934, 0.924]], "relaxed_in": "r²SCAN+rVV10", "starting_structure": "a calculated one from the Alexandria database"}, "values": {"mean_charges_e": {"Sr": 1.56, "Bi": 1.32, "Ge": 1.06, "S": -1.1}, "charges_of_unlike_sites_e": {"S1": -0.93, "S2": -1.15, "S3": -1.06, "S4": -1.22, "S5": -1.17}, "mean_basin_volumes_Å3": {"Sr": 18.9, "Bi": 22.6, "Ge": 15.0, "S": 29.2}}, "ground_state": {"method": "r²SCAN+rVV10", "program": "our DFT code", "energy_above_hull_meV_per_atom": 36, "magnetic_order": "none"}, "notes_on_the_results": {"notes": ["The remaining notes are on the crystal's structure and ground state.", "Spin–orbit coupling takes the ground state's density of states at the Fermi level from 0.04 to 0.12 per eV per atom."]}, "run_times": {"this_property": ["Our DFT code, r²SCAN+rVV10 single point with Bader charges (18 atoms, 192 k-points): 28 s on 16 vCPUs (AMD EPYC)."]}}